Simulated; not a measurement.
{"formula": "YGe3", "space_group": "Cmcm", "property": "surface energy and work function", "of": {"face": "(1 3 1)", "termination": "2 Ge, with Ge at 0.10 Å beneath it as cut"}, "method": {"name": "r²SCAN on a slab", "program": "dft", "known_error": "In our r²SCAN tests, work functions were 0.2 eV too low on average and up to 0.7 (37 faces of 16 crystals), and five elements' mean surface energies within 21% of measurement; compounds' are untested."}, "notes": ["The surface stress is rough: in our test on one face of a metal, it went from 0.8 to 1.9 N/m with the mesh and the thickness.", "The cut breaks 15.7 Y–Ge (2.97 to 3.26 Å) and 7.9 Ge–Ge (2.52 to 2.80 Å) bonds per nm², for the two new faces together.", "The slab is bare and stoichiometric. A learned potential (PET-OMat) chose its cut and starting positions, from which r²SCAN relaxed it. A reconstruction may have been missed, and no other thickness was tried."], "values": {"surface_energy_J_per_m2": 0.91, "work_function_eV": 3.89, "tensile_surface_stress_averaged_over_directions_N_per_m": 0.4, "outer_atoms_move_out_from_slab_middle_A": {"Ge": -0.17}}, "structure": {"cell": {"a": 4.022, "b": 21.1, "c": 3.899}, "sites": [["Y", "4c", 0, 0.0839, 0.25], ["Ge", "4c", 0, 0.4623, 0.25], ["Ge", "4c", 0, 0.6905, 0.25], ["Ge", "4c", 0, 0.8075, 0.25]], "relaxed_in": "r²SCAN", "starting_structure": "a calculated one from the Materials Project", "slab": {"atoms": 32, "thickness_A": 10.4, "surface_cell": {"a": 5.6, "b": 11.43, "gamma": 83.6}}}, "ground_state": {"method": "r²SCAN", "program": "dft", "energy_above_hull_meV_per_atom": 43, "magnetic_order": "none"}, "run_times": {"this_property": ["The learned potential PET-OMat, first guess at the structure, which DFT may not use (8 atoms): 13 s on 4 vCPUs (Intel Xeon).", "The learned potential PET-OMat, screening and relaxations of candidate slabs, 3 runs (at most 112 atoms): from 23 s (1 face) to 3.2 min (14 faces) on 16 vCPUs, summing to 4.3 min.", "r²SCAN relaxation in a fixed cell, 3 runs (cell with vacuum): from 3.2 min (24 atoms, 40 k-points, 6 steps) to 3.8 min (32 atoms, 28 k-points, 5 steps) on 16 vCPUs, summing to 10 min.", "r²SCAN single point, 6 runs: from 14 s (8 atoms, 1,428 k-points) to 77 s (32 atoms, 50 k-points, cell with vacuum) on 16 vCPUs, summing to 3.8 min.", "Together these used 4.9 vCPU-hours.", "These runs were for 3 cuts of its faces together."]}}